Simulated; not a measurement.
{"formula": "Sc4Ta2In3N3", "space_group": "C2/c", "property": "orbital make-up of the electronic states", "method": {"name": "r²SCAN, with Löwdin's projections of the states", "program": "our DFT code", "known_error": "In our tests on 61 crystals, our DFT code and VASP agreed within 0.05 eV on a centre and 1 point on a share nine times in ten, but another choice of orbitals often changes a share by 10 to 60% of itself, and typically moves a centre by 0.1 eV, or by 0.3 for an early metal's d and 0.7 for a metal's p."}, "notes": ["Our DFT code projects the states on free atoms' orbitals, made orthogonal by Löwdin's method, and our own script averages over energy, so counts and shares are approximate.", "A shell's centre is the mean energy of the middle 80% of its filled states, over all its element's atoms, and its marks are the means around their 10% and 90% points. Its count includes its share of the bonds, so a formally empty shell has one too.", "What a shell has below the lowest energy that is counted, as in the 2s bands of N, O and F, is left out, so its count can be short.", "Energies are from the Fermi level, and states are counted down to −12 eV, or −17 for In 5s. A shell may have gaps between its marks, so its centre is a mean and needn't be a level. Weight in a distant band can pull a mark far out, and the centre too.", "Densities of states are of both spins, and are converged to about 5%, except beside narrow peaks and in dips. Those at the Fermi level are averaged over about 0.1 eV, so beside a steep edge they take in its tail.", "The rest of the states lies in shells that aren't named, such as most elements' outer s, or in no orbital, as between the atoms. Most metals' empty p shells aren't projected on, so their neighbours' counts and shares take in part of that weight.", "The d shell of Sc is wide enough to take in part of the neighbours' states, so its weight in the filled states and at the Fermi level can be too high.", "These states are calculated without spin–orbit coupling, which would split In 5p and Ta 5d."], "structure": {"cell": {"a": 9.705, "b": 5.63, "c": 14.668, "beta": 102.72}, "sites": [["Sc", "8f", 0.1117, 0.0777, 0.0844], ["Sc", "8f", 0.2192, 0.0864, 0.4156], ["Ta", "8f", 0.0597, 0.416, 0.9262], ["In", "4e", 0, 0.895, 0.25], ["In", "8f", 0.1565, 0.426, 0.2491], ["N", "4c", 0.25, 0.25, 0], ["N", "8f", 0.0828, 0.2507, 0.4999]], "relaxed_in": "r²SCAN", "starting_structure": "a calculated one from the Open Quantum Materials Database"}, "values": {"filled_shells": {"Sc 3d": {"electrons_per_atom": 1.8, "centre_eV": -2.65, "lower_mark_eV": -6.0, "upper_mark_eV": -0.5}, "Ta 5d": {"electrons_per_atom": 3.6, "centre_eV": -2.97, "lower_mark_eV": -6.2, "upper_mark_eV": -0.7}, "In 5s": {"electrons_per_atom": 1.2, "centre_eV": -5.71, "lower_mark_eV": -8.6, "upper_mark_eV": -2.3}, "In 5p": {"electrons_per_atom": 2.3, "centre_eV": -2.86, "lower_mark_eV": -6.9, "upper_mark_eV": -1.1}, "N 2p": {"electrons_per_atom": 4.1, "centre_eV": -5.38, "lower_mark_eV": -6.5, "upper_mark_eV": -4.1}}, "states_at_the_fermi_level_per_eV_per_atom": 0.25, "mean_states_per_eV_per_atom_in_ranges_from_the_fermi_level": {"−1.5 to 0 eV": 0.41, "−0.3 to 0 eV": 0.26, "0 to 0.3 eV": 0.29, "0 to 1.5 eV": 0.46}, "shares_at_the_fermi_level_percent": {"Sc 3d": 42, "Ta 5d": 31, "In 5p": 15, "N 2p": 4, "In 5s": 3, "the rest": 5}, "states_at_the_fermi_level_per_eV_per_atom_of_its_element": {"Sc 3d": 0.31, "Ta 5d": 0.46, "In 5s": 0.028, "In 5p": 0.15, "N 2p": 0.036}}, "ground_state": {"method": "r²SCAN", "program": "our DFT code", "energy_above_hull_meV_per_atom": 72, "magnetic_order": "none"}, "notes_on_the_results": {"notes": ["Within 1.5 eV of the Fermi level the density of states, per eV and atom and averaged over about 0.1 eV, is highest (1.01) at the lower end of that range. Within 1.5 eV of the Fermi level it is lowest (0.22) at +0.05 eV."]}, "run_times": {"this_property": ["Our DFT code, r²SCAN single point with density of states (24 atoms, 192 k-points, 980-point k-mesh for the density of states): 86 s on 16 vCPUs (AMD EPYC)."]}}